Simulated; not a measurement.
{"what": "Modifying a surface, as before an etch: added S, on bare RuAl(110)", "coverage": "16 S atoms in the cell, which is 16.0 per nm², or 2 for each (1×1) cell of the unreconstructed face", "series": "The coverage changes, through 1, 4, 8, 12 and 16 in the cell.", "method": "Plane-wave PAW DFT in our DFT code, with a smooth cutoff centred on 570 eV, a Γ-centred 3×3 mesh, a dipole correction, and Gaussian smearing of 0.2 eV, extrapolated to zero. Slabs and gases were relaxed in r²SCAN+rVV10. RPBE and rev-vdW-DF2 are single points on the r²SCAN+rVV10 structures and lattice, and of those only rev-vdW-DF2 has dispersion. The cell keeps the untreated lattice, so a modified layer can be strained. Energies have no zero-point, thermal or spin–orbit terms, and none is a barrier. Each slab's energy had a search for lower electronic states, spin-polarised ones included. Each gas is the lowest of a few shapes, in each functional's own lowest spin, which needn't be the measured ground state.", "starting_surface": "Al₃₂Ru₃₂, over 100.2 Å². The slab was cut from the bulk crystal, with 4 atomic layers. The lowest 2 are held at the bulk's places. In r²SCAN+rVV10 this slab is slightly lower with weak magnetic moments, which may be an artefact of the functional.", "search": "Basin hopping with short anneals, on the learned potentials PET-MAD-XS and PET-MAD-S (1.6), which have no spin, tried 26,795 structures, with the added atoms on the surface, in its bonds and beneath it. From the lowest, 200 more were tried on another learned potential. The lowest structures with other added elements were also tried here, first on a learned potential. The surface's own atoms could move, but none was added or lost. A structure didn't count if a molecule had come off, if two like added atoms had bonded, if one lay among the held atoms, or if it stood over 6 Å above the starting top. DFT calculated 19 of them and relaxed 5, with PET-MAD-S choosing the optimiser's steps. The lowest in this cell needn't be the real surface's form, nor one that it can reach.", "known_errors": "This kind's check against measurements passed for structures, and missed for energies and levels. In r²SCAN+rVV10, 25 bond lengths of adatoms on metals, Si and Ge were off by a mean 1.3% (0.03 Å), and the commonest site was right in all 30 layers, though for I on Ni(100) the lowest structure was a rebuilt one, and not the measured overlayer. It overbound H, O, Cl and I on metals by a mean 12% of the bond to the free atom (0.41 eV in 14 cases, against a mark of 8%), and by 28% in the four with a halogen. On those 14, rev-vdW-DF2 erred by 12% and RPBE by 5%. They take the lowest calculated coverage, which can be below the measured one. In r²SCAN+rVV10, eight changes of a work function, ionisation energy or electron affinity were off by a mean 38% (0.51 eV, against a mark of 25%), and 11 of 12 measured signs were right. The largest error was 87% (2.6 eV), for O on diamond, where the search found a rebuilt layer that the real surface needn't have. Against nine measured enthalpies of reactions among main-group gases, the bare electronic energies were off by a mean 2% (0.16 eV) in r²SCAN+rVV10, 8% in RPBE, 5% in rev-vdW-DF2 and 2% in HSE06. Against four of tungsten's fluorides, which also lack spin–orbit coupling, r²SCAN+rVV10 overbound by a mean 7% (0.9 eV). Removal energies haven't been checked against measurements, and aren't etch rates. They can jump by several eV between coverages, with how well the hole heals. Of about 1,600 whose remaining atoms another calculation also reached, a fifth were over 10% lower with the rest in its lowest known form. RPBE's removal energies can be far below the others'. In one test each on Si, TiN and HfO₂, relaxing the slabs in RPBE at its own volume raised them by 1, 5 and 19% (up to 0.65 eV), which closed under a fifth of that difference. A second search, twice as hard and from another seed, ended over 0.05 eV a cell above or below the first in 3 of 78 plain overlayers, and in 33 of 76 rebuilt layers. Those 33 differed by a median 3% of the mean reaction energy (0.04 eV), and four by over 10%. On the same structures and one k-point, VASP differed from our DFT code by a mean 0.7% in both 173 reaction energies (0.01 eV) and 100 removal energies (0.03 eV). Lower structures can still have been missed. A rebuilt layer's shift of levels depends on the structure that its search ended in, which all the methods share. In 76 such layers a second search moved it by a mean 22% (0.24 eV) in r²SCAN+rVV10, and by up to 2 eV, with a change of sign. It moved 78 plain overlayers' shifts by a mean 4%, and seven of those by 0.05 to 0.5 eV.", "doubts": ["Some of these results are doubtful; see the notes after them."], "lowest_structure_in_r²SCAN+rVV10": "Back bonds broken in the cell: 37. Added atoms that lie beneath a neighbour: 4. Atoms other than H, N, O, S and halogens that lie over 1.2 Å from the starting places that they best match: 6 Al (up to 4.0 Å; 6 lifted by over 1.5 Å, and at most 3.9) and 3 Ru (up to 2.4 Å). With so many moved, another matching of the atoms could give far fewer broken and new bonds. New bonds among the surface's own atoms: 1 Al–Ru and 4 Ru–Ru.", "reaction_energies_eV (negative is downhill)": [{"reaction": "1/2 S₂(g) → S(surface)", "mean_from_the_starting_surface": {"r²SCAN+rVV10": -2.09, "RPBE": -1.46, "rev-vdW-DF2": -2.0}, "methods_on_its_sign": "they agree", "mean_from_12_to_16_in_the_cell": {"r²SCAN+rVV10": -1.38, "RPBE": -0.82, "rev-vdW-DF2": -1.36}}, {"reaction": "S(g) → S(surface)", "mean_from_the_starting_surface": {"r²SCAN+rVV10": -4.51, "RPBE": -3.8, "rev-vdW-DF2": -4.46}, "methods_on_its_sign": "they agree"}, {"reaction": "H₂S(g) → S(surface) + H₂(g)", "mean_from_the_starting_surface": {"r²SCAN+rVV10": -1.27, "RPBE": -0.7, "rev-vdW-DF2": -1.23}, "methods_on_its_sign": "they agree"}], "taking_off_an_atom": {"about": "The energy to take one atom of the surface into the gas, alone or with ligands from within 5 Å. PET-MAD-S ranked up to 12 unlike atoms that have enough within that reach, mostly with only their own and the nearest others, and DFT relaxed what the easiest of those left behind. That had no further search, so each value is an upper bound on its reaction's energy in this cell. A lone atom was taken from a modified site. Bonds and moves are net changes, since a like atom can drop into the hole. Only these products were tried.", "from_this_surface": [{"leaves_as": "Ru(g)", "its_unpaired_electrons_in_r²SCAN+rVV10": 4, "energy_eV": {"r²SCAN+rVV10": 7.49, "RPBE": 6.5, "rev-vdW-DF2": 7.84}, "methods_on_the_sign": "they agree", "bonds_cut": {"Al–Ru": 2, "Ru–Ru": 1, "Ru–S": 4}, "atoms_tried": 2, "largest_move_of_the_rest_Å": 0.19, "doubts": ["Some of these results are doubtful; see the notes after them."], "notes_on_the_results": {"doubts": ["It's magnetic in r²SCAN+rVV10 (3.6 μB over all atoms) but hardly or not at all in RPBE, so that may be r²SCAN's known excess of magnetism.", "In RPBE the program warned of: unconfirmed state.", "In rev-vdW-DF2 the program warned of: unconfirmed state."]}}], "from_the_starting_surface": [{"leaves_as": "Ru(g)", "its_unpaired_electrons_in_r²SCAN+rVV10": 4, "energy_eV": {"r²SCAN+rVV10": 7.37, "RPBE": 6.73, "rev-vdW-DF2": 7.73}, "methods_on_the_sign": "they agree", "bonds_cut": {"Al–Ru": 6}, "atoms_tried": 1, "largest_move_of_the_rest_Å": 0.07, "doubts": ["Some of these results are doubtful; see the notes after them."], "notes_on_the_results": {"doubts": ["It's magnetic in r²SCAN+rVV10 (4.3 μB over all atoms) but hardly or not at all in RPBE, so that may be r²SCAN's known excess of magnetism."]}}]}, "the_modified_layer": {"about": "All in r²SCAN+rVV10, as means over each group. For the surface's own atoms, two numbers are the values before and after the modification. Bonds are judged by distance. A back bond joins two of the starting surface's atoms, other than H and terminal groups, and counts as broken once it's 25% longer or another atom has gone into it. ICOHP (more negative for a stronger covalent bond, and not a bond energy) and the bond order ICOBI come from our DFT code's own, still provisional projection, and compare only between bonds of the same elements. Bader's charges are left out where their basins are in doubt. Löwdin's depend on the projection, and show only trends.", "added_atoms": [{"atoms": "3 S, bonded to 5 Ru", "height_over_those_Å": 0.59, "Bader_charge_e": -0.63, "Löwdin_charge_e": 0.14, "S–Ru": {"length_Å": 2.367, "range_Å": [2.26, 2.65], "ICOHP_eV": -2.54, "ICOBI": 0.38}}, {"atoms": "2 S, bonded to 1 Al and 3 Ru, with at least one of those over 0.6 Å above it", "height_over_those_Å": 0.71, "Bader_charge_e": -0.9, "Löwdin_charge_e": -0.04, "S–Ru": {"length_Å": 2.319, "range_Å": [2.23, 2.44], "ICOHP_eV": -2.94, "ICOBI": 0.45}, "S–Al": {"length_Å": 2.34, "range_Å": [2.28, 2.4], "ICOHP_eV": -4.37, "ICOBI": 0.52}}, {"atoms": "2 S, bonded to 2 Al", "height_over_those_Å": 1.15, "Bader_charge_e": -1.48, "Löwdin_charge_e": -0.4, "S–Al": {"length_Å": 2.202, "ICOHP_eV": -6.42, "ICOBI": 0.94}}, {"atoms": "2 S, bonded to 3 Al", "height_over_those_Å": 0.89, "Bader_charge_e": -1.56, "Löwdin_charge_e": -0.29, "S–Al": {"length_Å": 2.342, "range_Å": [2.31, 2.43], "ICOHP_eV": -4.83, "ICOBI": 0.69}}, {"atoms": "2 S, bonded to 2 Al and 1 Ru", "height_over_those_Å": 1.0, "Bader_charge_e": -1.3, "Löwdin_charge_e": -0.31, "S–Ru": {"length_Å": 2.518, "range_Å": [2.46, 2.58], "ICOHP_eV": -2.29, "ICOBI": 0.43}, "S–Al": {"length_Å": 2.299, "range_Å": [2.28, 2.33], "ICOHP_eV": -5.21, "ICOBI": 0.75}}, {"atoms": "1 S, bonded to 3 Ru", "height_over_those_Å": 1.16, "Bader_charge_e": -0.89, "Löwdin_charge_e": 0.03, "S–Ru": {"length_Å": 2.321, "range_Å": [2.24, 2.38], "ICOHP_eV": -2.84, "ICOBI": 0.44}}, {"atoms": "1 S, bonded to 5 Ru, with at least one of those over 0.6 Å above it", "height_over_those_Å": 0.43, "Bader_charge_e": -0.6, "Löwdin_charge_e": 0.06, "S–Ru": {"length_Å": 2.41, "range_Å": [2.36, 2.47], "ICOHP_eV": -2.42, "ICOBI": 0.38}}, {"atoms": "1 S, bonded to 3 Al and 1 Ru", "height_over_those_Å": 0.93, "Bader_charge_e": -1.39, "Löwdin_charge_e": -0.26, "S–Al": {"length_Å": 2.383, "range_Å": [2.29, 2.44], "ICOHP_eV": -3.9, "ICOBI": 0.52}, "S–Ru": {"length_Å": 2.547, "ICOHP_eV": -1.46, "ICOBI": 0.31}}, {"atoms": "1 S, bonded to 2 Al and 2 Ru, with at least one of those over 0.6 Å above it", "height_over_those_Å": 0.62, "Bader_charge_e": -1.33, "Löwdin_charge_e": -0.17, "S–Ru": {"length_Å": 2.452, "range_Å": [2.38, 2.52], "ICOHP_eV": -2.12, "ICOBI": 0.34}, "S–Al": {"length_Å": 2.362, "ICOHP_eV": -4.25, "ICOBI": 0.55}}, {"atoms": "1 S, bonded to 1 Al and 2 Ru", "height_over_those_Å": 0.66, "Bader_charge_e": -0.88, "Löwdin_charge_e": -0.27, "S–Ru": {"length_Å": 2.398, "ICOHP_eV": -3.01, "ICOBI": 0.54}, "S–Al": {"length_Å": 2.345, "ICOHP_eV": -5.16, "ICOBI": 0.75}}], "lowest_and_highest_added_atom_over_the_starting_top_Å": [-0.29, 4.55], "mean_distance_to_the_nearest_like_added_atom_Å": {"S": 3.22}, "the_surface's_atoms": [{"atoms": "3 Al, bonded to 1 S of the added atoms", "rise_Å": -0.02, "Bader_charge_e": [1.87, 2.13], "change_of_Löwdin_charge_e": 0.09, "back_bonds_an_atom": {"before": 6.7, "kept": 5.3, "broken": 1.3}, "kept_back_bonds": {"to": "Ru", "length_Å": [2.573, 2.564], "ICOHP_eV": [-1.8, -1.79], "ICOBI": [0.307, 0.287]}}, {"atoms": "5 lifted Al, bonded to 3 S of the added atoms", "rise_Å": 2.52, "Bader_charge_e": [1.72, 2.21], "change_of_Löwdin_charge_e": 0.55, "back_bonds_an_atom": {"before": 6.0, "kept": 1.0, "broken": 5.0}, "kept_back_bonds": {"to": "Ru", "length_Å": [2.578, 2.652], "ICOHP_eV": [-2.08, -1.96], "ICOBI": [0.394, 0.391]}}, {"atoms": "1 lifted Al, bonded to 4 S of the added atoms", "rise_Å": 3.9, "Bader_charge_e": [1.72, 2.34], "change_of_Löwdin_charge_e": 0.72, "back_bonds_an_atom": {"before": 6.0, "kept": 0.0, "broken": 6.0}}, {"atoms": "4 Ru, bonded to 1 S of the added atoms", "rise_Å": 0.11, "Bader_charge_e": [-2.05, -1.7], "change_of_Löwdin_charge_e": 0.0, "size_of_the_Hirshfeld_moment_μB": [0.08, 0.01], "back_bonds_an_atom": {"before": 8.0, "kept": 6.8, "broken": 1.2, "new": {"Ru": 0.8}}, "kept_back_bonds": {"to": "Al", "length_Å": [2.573, 2.602], "ICOHP_eV": [-1.69, -1.68], "ICOBI": [0.256, 0.265]}}, {"atoms": "5 Ru, bonded to 2 S of the added atoms", "rise_Å": 0.14, "Bader_charge_e": [-1.96, -0.84], "change_of_Löwdin_charge_e": 0.07, "size_of_the_Hirshfeld_moment_μB": [0.17, 0.01], "back_bonds_an_atom": {"before": 7.2, "kept": 4.6, "broken": 2.6, "new": {"Ru": 1.8}}, "kept_back_bonds": {"to": "Al", "length_Å": [2.574, 2.654], "ICOHP_eV": [-1.74, -1.58], "ICOBI": [0.277, 0.259]}}, {"atoms": "4 Ru, bonded to 3 S of the added atoms", "rise_Å": 0.07, "Bader_charge_e": [-1.83, -0.77], "change_of_Löwdin_charge_e": 0.02, "size_of_the_Hirshfeld_moment_μB": [0.3, 0], "back_bonds_an_atom": {"before": 6.0, "kept": 4.2, "broken": 1.8, "new": {"Ru": 2.0}}, "kept_back_bonds": {"to": "Al", "length_Å": [2.577, 2.657], "ICOHP_eV": [-1.89, -1.66], "ICOBI": [0.356, 0.288]}}, {"atoms": "1 Ru, bonded to 4 S of the added atoms", "rise_Å": 0.07, "Bader_charge_e": [-1.83, 0.06], "change_of_Löwdin_charge_e": 0.16, "size_of_the_Hirshfeld_moment_μB": [0.3, 0], "back_bonds_an_atom": {"before": 6.0, "kept": 1.0, "broken": 5.0, "new": {"Al": 1.0, "Ru": 1.0}}, "kept_back_bonds": {"to": "Al", "length_Å": [2.576, 2.469], "ICOHP_eV": [-1.68, -2.4], "ICOBI": [0.315, 0.403]}}, {"atoms": "1 Ru, bonded to 6 S of the added atoms", "rise_Å": 1.49, "Bader_charge_e": [-1.82, 0.74], "change_of_Löwdin_charge_e": 0.24, "size_of_the_Hirshfeld_moment_μB": [0.3, 0], "back_bonds_an_atom": {"before": 6.0, "kept": 0.0, "broken": 6.0}}], "broken_back_bonds_in_the_cell": 37, "the_cell's_net_and_summed_absolute_moments_μB": {"before": [0.01, 6.2], "after": [0.13, 2.4], "note": "2.3 of that last sum lies on the held atoms at the slab's back, and not in the modified layer."}}, "levels_eV": {"work_function_before_and_after": {"r²SCAN+rVV10": [4.83, 5.75], "RPBE": [4.58, 5.46], "rev-vdW-DF2": [4.93, 5.72]}, "its_change": {"r²SCAN+rVV10": 0.92, "RPBE": 0.88, "rev-vdW-DF2": 0.79}}, "other_structures": {"others_that_r²SCAN+rVV10_relaxed_to_within_0.01_to_0.2_eV_a_cell": 4, "some_with_other_sites_or_bonds (which needn't be the next lowest)": [{"r²SCAN+rVV10_energy_above_this_one_eV_a_cell": 0.06, "added_atoms": "3 S bonded to 1 Al and 3 Ru, with at least one of those over 0.6 Å above it; 3 S bonded to 2 Al; 2 S bonded to 2 Al and 1 Ru; 2 S bonded to 2 Al and 2 Ru, with at least one of those over 0.6 Å above it; 2 S bonded to 5 Ru; 1 S bonded to 2 Al and 2 Ru; 1 S bonded to 3 Al; 1 S bonded to 4 Ru; 1 S bonded to 5 Ru, with at least one of those over 0.6 Å above it. Broken bonds of the surface's own: 36. New ones: 5."}]}, "structure": {"about": "Relaxed in r²SCAN+rVV10, in Cartesian Å, and without its 32 deepest atoms.", "cell": [[11.907, 0.0, 0.0], [-5.954, 8.42, 0.0], [0.0, 0.0, 26.0]], "added": ["S -3.11 7.99 12.84", "S 6.35 5.09 12.74", "S 10.99 0.12 12.06", "S 5.31 1.69 11.78", "S 1.54 6.56 11.46", "S 1.79 2.74 11.36", "S 8.49 1.33 10.41", "S -0.74 4.08 10.22", "S 3.93 4.99 10.00", "S -4.53 7.72 9.90", "S 7.66 4.21 9.56", "S 1.55 6.41 8.23", "S -1.64 6.58 8.19", "S 4.55 1.84 8.17", "S 10.42 1.83 8.05", "S 1.54 3.05 8.01"], "others": ["Al -5.01 7.16 12.18", "Al 3.20 0.96 11.14", "Al 5.71 3.85 11.06", "Al 3.48 7.51 10.67", "Al 6.57 0.10 10.59", "Al -0.13 1.83 10.53", "Ru 1.58 4.61 9.78", "Ru 3.04 0.01 8.46", "Ru 5.62 3.96 8.44", "Ru 7.43 6.10 8.37", "Ru 0.03 0.11 8.37", "Ru -2.19 4.37 8.36", "Al 7.43 2.03 8.35", "Ru 2.94 8.35 8.32", "Al 4.64 6.42 8.27", "Ru -0.04 8.30 8.22", "Ru 3.00 2.09 6.39", "Ru -0.07 6.24 6.39", "Ru 0.04 2.11 6.34", "Ru 8.97 2.15 6.31", "Ru 5.91 2.13 6.31", "Ru 2.90 6.35 6.30", "Ru -2.97 6.31 6.29", "Ru 6.01 6.28 6.23", "Al 7.44 4.18 6.22", "Al 1.49 0.01 6.21", "Al 4.46 8.35 6.12", "Al 7.44 0.06 6.12", "Al 4.42 4.29 6.10", "Al 1.50 4.25 6.07", "Al -1.50 8.41 6.04", "Al -1.46 4.18 6.01"]}, "notes_on_the_results": {"doubts": ["It's magnetic in r²SCAN+rVV10 (2.4 μB over all atoms) but hardly or not at all in RPBE, so that may be r²SCAN's known excess of magnetism.", "Of the starting surface: It's magnetic in r²SCAN+rVV10 (6.2 μB over all atoms) but hardly or not at all in RPBE, so that may be r²SCAN's known excess of magnetism."]}, "run_times": ["r²SCAN+rVV10 relaxation of the starting surface in our DFT code, with other functionals' single points (64 atoms): 1,956 s on 16 vCPUs (AMD EPYC).", "r²SCAN+rVV10 relaxations of a gas in our DFT code, with other functionals' single points, 5 runs (1 to 3 atoms): 29 to 671 s each on 8 vCPUs (AMD EPYC).", "relaxations with the treatment undone, on the learned potential PET-MAD-S (1.6): 37 s on 32 vCPUs (AMD EPYC).", "r²SCAN+rVV10 relaxations of the surfaces that products leave behind, in our DFT code, with other functionals' single points, 2 runs (63 to 79 atoms): 566 to 2,534 s each on 32 vCPUs (AMD EPYC, Intel Xeon).", "basin hopping on the learned potentials PET-MAD-XS and PET-MAD-S (1.6), 2 runs (80 atoms): 1,701 to 2,989 s each on 16 vCPUs (Intel Xeon).", "random changes to structures, with no calculation: 6 s on 4 vCPUs (AMD EPYC).", "relaxations with a learned potential, and not DFT, 3 runs (80 atoms): 1 to 23 s each on one shared H100.", "r²SCAN+rVV10 relaxations of a coverage's candidates in our DFT code, with other functionals' single points (80 atoms): 7,078 s on 32 vCPUs (Intel Xeon)."]}